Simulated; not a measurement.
{"formula": "LaGdPI2", "space_group": "P3m1", "property": "magnetic ground state among collinear orders", "method": {"name": "r²SCAN+rVV10", "program": "dft", "known_error": "On compounds whose moments are Gd's in our tests, it told rightly whether a magnet has a net moment or is an antiferromagnet in 74 of 88, and gave a net moment to 14 of the 68 antiferromagnets. Its competing phases and elements may have used any of our builds. Put on one zero, their energies agreed within 0.13 meV per atom in nine of ten, but about one magnetic run in fifty ended in another state."}, "notes": ["The moments are spins alone, and a site's is that within a sphere whose radius is about 0.4 of its atom's shortest bond.", "The values with spin–orbit coupling rest on a further run, with no atom moved and the spins started along c. All the others leave it out.", "Without a U, r²SCAN+rVV10 can turn an insulating oxide or halide with moments into a metal."], "caution": "Some of these results are doubtful; see the notes after them.", "values": {"magnetic_order": "antiferromagnetic", "kind_of_order_is_decided_in_this_method": true, "net_moment_μB_per_formula_unit": 0.0, "site_moments_μB": {"Gd": [7.04, -7.04]}, "with_spin_orbit": {"sizes_of_spin_moments_μB": {"Gd": 7.02}}, "without_it_on_the_same_k_points": {"sizes_of_spin_moments_μB": {"Gd": 7.05}}, "list_of_orders": [{"order": "the ground state's order (spins opposed in 2/3 of the Gd–Gd pairs at 4.22 Å, 1/3 at 7.30 Å and all at 10.79 Å)", "energy_meV_per_magnetic_atom": -8.8}, {"order": "spins opposed in 2/3 of the Gd–Gd pairs at 4.22 Å, 2/3 at 7.30 Å and none at 10.79 Å", "energy_meV_per_magnetic_atom": -7.3}, {"order": "spins opposed in 2/3 of the Gd–Gd pairs at 4.22 Å, 2/3 at 7.30 Å and all at 10.79 Å", "energy_meV_per_magnetic_atom": -7.2}, {"order": "parallel spins", "energy_meV_per_magnetic_atom": 0}]}, "structure": {"cell": {"a": 4.216, "c": 10.785}, "sites": [["La", "1a", 0, 0, 0], ["Gd", "1b", "1/3", "2/3", 0.2906], ["P", "1c", "2/3", "1/3", 0.1549], ["I", "1a", 0, 0, 0.4779], ["I", "1b", "1/3", "2/3", 0.798]], "relaxed_in": "r²SCAN+rVV10", "starting_structure": "a calculated one from the Open Quantum Materials Database"}, "ground_state": {"method": "r²SCAN+rVV10", "program": "dft", "energy_above_hull_meV_per_atom": 7}, "notes_on_the_results": {"notes": ["By their coarse meshes of k-points, the list's energies can be several meV off.", "Spins are opposed in 2/3 of the Gd–Gd pairs at 4.22 Å.", "This is the lowest state found from five collinear starts. The list's distances and energies, per Gd, are from rougher runs with fewer k-points, on the structure relaxed from parallel spins. With the two compared states relaxed and with the full k-points, this state lies 9.5 meV per Gd below parallel spins. The list leaves out further states, from +1.1 up.", "By our own fit to the orders' energies, the Gd–Gd pairs at 4.22 Å favour opposed spins, yet this order has 1/3 of them parallel. So a non-collinear order, which this search leaves out, may be lower.", "r²SCAN+rVV10 can choose the wrong magnetic order in a metal."]}}